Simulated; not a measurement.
{"formula": "Sc8MgIr2", "space_group": "C2/m", "property": "Mössbauer parameters", "of": {"nucleus": "193Ir"}, "method": {"name": "r²SCAN", "program": "dft", "known_error": "These runs use the DFT code's usual PAW data, as the ground state did."}, "notes": ["The hyperfine field rests on the calculated magnetic order, leaves out its orbital and dipolar parts, which can be as large, and isn't given as a value. It has hardly been tested at this nucleus, and may be several times off.", "Spin–orbit coupling is left out, which can move the gradients at and beside Ir. In our tests it moved some heavy elements' by next to nothing, and Bi's in Bi₂Se₃ by over half.", "The gradients are those of the magnetic state, whose order, uneven filling of the orbitals or slight distortion can give a site a gradient or an asymmetry that the structure's symmetry forbids."], "caution": "The crystal's structure or ground state is in some doubt; see the notes after the results.", "values": {"sites": {"Ir": {"isomer_shift_mm_per_s": 2.27, "quadrupole_splitting_mm_per_s": -4.82, "Vzz_1e21_V_per_m2": -31.2, "asymmetry": 0.07, "Vzz_axis": "along b", "contact_hyperfine_field_T": null}}}, "structure": {"cell": {"a": 16.592, "b": 4.579, "c": 6.811, "beta": 109.77}, "sites": [["Sc", "4i", 0.0992, 0, 0.4846], ["Sc", "4i", 0.1775, 0, 0.9547], ["Sc", "4i", 0.3019, 0, 0.6903], ["Sc", "4i", 0.4617, 0, 0.2448], ["Mg", "2a", 0, 0, 0], ["Ir", "4i", 0.3111, 0, 0.3061]], "relaxed_in": "r²SCAN", "starting_structure": "a calculated one from the Alexandria database"}, "ground_state": {"method": "r²SCAN", "program": "dft", "energy_above_hull_meV_per_atom": 76, "magnetic_order": "antiferromagnetic"}, "notes_on_the_results": {"notes": ["The parameters are for atoms at rest. Velocities are for the γ ray of 73 keV. The splitting has the sign of eQVzz, for the ground level's tabulated quadrupole moment Q of +751 mb (Stone, IAEA, INDC(NDS)-0833, 2021).", "At Ir the calculation gives a contact hyperfine field of size 5.1 T.", "By Löwdin's projections in the DFT code, Ir's d orbitals hold 8.11 electrons, and dxy + dx²−y² − (dxz + dyz)/2 − dz² is +0.05, with z along the axis of Vzz. These counts move charge from anions to cations, so they compare only between sites with like neighbours, and to about 0.03 electron. A positive imbalance makes Vzz more positive, but uneven p orbitals, which aren't counted, often outweigh it.", "The isomer shift is against Ir metal, from the density at the nucleus by a straight line that is fitted to the measured shifts of 7 sites. So few sites make the known error itself unsure, and five of them are complex ions, which we calculated in salts of our own choice.", "The remaining notes are on the crystal's structure and ground state.", "DFT often gives a metal weak moments that the real one lacks, so this one's may not be real."]}, "run_times": {"this_property": ["r²SCAN single point with electric field gradients (22 atoms, 400 k-points, spin-polarised): 8.2 min on 16 vCPUs (Intel Xeon).", "r²SCAN single point with electric field gradients on a coarser k-mesh as a check (22 atoms, 225 k-points, spin-polarised): 3.6 min on 16 vCPUs (Intel Xeon).", "r²SCAN single point (22 atoms, 216 k-points, spin-polarised): 84 s on 16 vCPUs (AMD EPYC).", "Together these used 3.5 vCPU-hours."]}}